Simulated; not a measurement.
{"formula": "BaSbSe2F", "space_group": "P-1", "property": "phonon spectrum", "method": {"name": "harmonic phonons by finite displacements in r²SCAN+rVV10", "program": "The DFT code for the forces and phonopy 4.13 for the interpolation, with our own scripts for the force constants and sums", "known_error": "In our tests of r²SCAN on insulators without moments, the highest optical frequency at Γ, without any longitudinal shift, was typically 1.3% from the measured one (91 crystals) and the entropy at 298 K 1.2% (62), with nine in ten within about 6 and 4%, but one soft polar mode was 30% too low."}, "notes": ["The force constants are from frozen waves at 8 distinct wavevectors, on a superlattice that is at least 12 Å across.", "The LO–TO splitting is from Born charges and ε∞ found by perturbation theory with r²SCAN.", "The optical frequencies at Γ are without the shift of the longitudinal modes.", "The sums over the modes are given whether or not the crystal survives to each temperature, and leave out anharmonicity and thermal expansion.", "An instability between the calculated wavevectors could be missed, as could a weak one to a uniform strain.", "The Debye temperature is that of a Debye spectrum with the same mean frequency, and can lie far from the usual one, which rests on the sound waves.", "The dispersion's lines are in the reciprocal axes of the conventional cell, and run from Γ up to the wave that doubles the primitive cell. A point with * is interpolated, which is least sure for the lowest branches, and can make a real mode imaginary. At ζ = 0 the longitudinal modes have their shift for that direction.", "Wavevectors q are in the reciprocal axes of the conventional cell.", "The values leave out spin–orbit coupling.", "The remaining notes are on the crystal's structure and ground state.", "The gap in r²SCAN+rVV10 is typically 20 to 30% too narrow, by our tests."], "caution": "Some of these results are doubtful; see the notes after them.", "structure": {"cell": {"a": 6.23, "b": 6.332, "c": 13.815, "alpha": 85.1, "beta": 85.35, "gamma": 89.83}, "sites": [["Ba", "2i", 0.228, 0.476, 0.1078], ["Ba", "2i", 0.272, 0.0154, 0.8935], ["Sb", "2i", 0.2351, 0.9694, 0.3745], ["Sb", "2i", 0.2696, 0.621, 0.6253], ["Se", "2i", 0.1554, 0.3748, 0.3823], ["Se", "2i", 0.2114, 0.957, 0.1945], ["Se", "2i", 0.2876, 0.5282, 0.8044], ["Se", "2i", 0.3372, 0.03, 0.6284], ["F", "2i", -0.0001, 0.7511, 0.0016], ["F", "2i", 0.5003, 0.746, 0.0018]], "relaxed_in": "r²SCAN+rVV10", "starting_structure": "a measured one from the Crystallography Open Database"}, "values": {"has_imaginary_modes": false, "highest_frequency_cm-1": 331, "optical_frequencies_at_gamma_cm-1": [34, 34, 37, 40, 50, 53, 55, 56, 61, 63, 67, 67, 71, 75, 75, 75, 78, 82, 84, 87, 95, 97, 108, 109, 116, 123, 123, 123, 129, 132, 135, 146, 151, 168, 168, 176, 177, 180, 180, 182, 184, 197, 199, 203, 203, 212, 213, 214, 224, 234, 237, 239, 240, 258, 275, 277, 296], "highest_longitudinal_frequency_at_gamma_cm-1": 331, "frequencies_at_zone_boundary_cm-1": {"q = (0, 0, 1/2)": [13, 15, 24, 27, 27, 39, 40, 47, 51, 55, 57, 62, 62, 64, 71, 74, 74, 75, 75, 82, 83, 85, 86, 93, 98, 108, 109, 116, 123, 123, 123, 129, 132, 134, 146, 151, 168, 168, 176, 177, 180, 181, 182, 184, 197, 199, 202, 204, 212, 213, 214, 234, 237, 238, 240, 258, 260, 275, 277, 331], "q = (0, 1/2, 0)": [30, 32, 35, 39, 39, 46, 50, 53, 54, 59, 61, 62, 64, 67, 68, 74, 76, 77, 82, 86, 87, 89, 98, 99, 104, 104, 112, 113, 115, 116, 126, 127, 129, 129, 140, 140, 168, 168, 176, 176, 190, 190, 190, 192, 206, 208, 210, 212, 212, 212, 219, 220, 236, 237, 251, 252, 264, 264, 267, 268], "q = (0, 1/2, 1/2)": [30, 31, 34, 39, 40, 44, 49, 54, 56, 59, 59, 60, 65, 65, 68, 75, 76, 82, 82, 84, 87, 88, 98, 99, 103, 106, 112, 112, 116, 116, 126, 127, 129, 129, 140, 140, 168, 168, 176, 176, 190, 190, 190, 192, 205, 208, 210, 212, 212, 213, 224, 224, 230, 233, 252, 253, 264, 264, 267, 268], "q = (1/2, 0, 1/2)": [37, 39, 40, 44, 46, 47, 48, 50, 54, 55, 59, 62, 64, 67, 69, 75, 75, 77, 82, 84, 91, 91, 97, 98, 110, 110, 113, 113, 116, 118, 123, 123, 129, 129, 134, 134, 182, 185, 186, 188, 192, 193, 195, 195, 197, 197, 212, 212, 215, 215, 222, 222, 230, 230, 251, 251, 262, 262, 267, 267], "q = (1/2, 0, 0)": [37, 38, 39, 45, 46, 47, 51, 52, 54, 55, 57, 61, 62, 65, 69, 74, 77, 80, 82, 85, 90, 90, 97, 97, 109, 110, 113, 113, 117, 118, 124, 124, 128, 129, 134, 134, 182, 185, 186, 188, 192, 193, 195, 195, 197, 197, 212, 212, 215, 215, 217, 217, 236, 236, 250, 250, 262, 262, 266, 267], "q = (1/2, 1/2, 0)": [42, 43, 46, 51, 53, 54, 56, 59, 60, 60, 62, 65, 68, 68, 71, 81, 83, 83, 84, 84, 85, 86, 86, 88, 106, 106, 107, 107, 120, 121, 122, 123, 134, 134, 135, 137, 183, 184, 185, 187, 200, 201, 204, 204, 213, 214, 214, 215, 216, 217, 218, 220, 239, 242, 242, 244, 250, 251, 251, 252], "q = (1/2, 1/2, 1/2)": [42, 42, 45, 52, 53, 56, 57, 58, 60, 60, 63, 64, 67, 67, 70, 81, 83, 83, 83, 84, 85, 86, 88, 89, 106, 106, 107, 107, 120, 121, 122, 123, 134, 135, 136, 136, 183, 184, 185, 187, 201, 201, 203, 205, 213, 214, 214, 215, 215, 217, 218, 220, 239, 242, 242, 243, 250, 251, 251, 253]}, "dispersion_cm-1": {"(ζ, 0, 0)": {"ζ = 0": [0, 0, 0, 34, 34, 37, 40, 49, 53, 55, 56, 61, 63, 67, 67, 71, 75, 75, 75, 78, 82, 84, 87, 95, 97, 108, 109, 116, 123, 123, 126, 129, 132, 135, 146, 151, 168, 176, 177, 179, 180, 181, 182, 184, 199, 203, 203, 211, 213, 214, 223, 231, 234, 237, 239, 240, 258, 275, 277, 296], "ζ = 1/4*": [20, 23, 35, 39, 40, 43, 47, 51, 51, 54, 59, 61, 64, 66, 68, 69, 74, 77, 79, 83, 85, 87, 90, 95, 100, 105, 109, 115, 119, 126, 127, 128, 129, 131, 141, 143, 176, 180, 181, 184, 186, 187, 189, 193, 197, 201, 202, 212, 213, 218, 219, 232, 233, 238, 240, 242, 260, 270, 274, 279], "ζ = 1/2": [37, 38, 39, 45, 46, 47, 51, 52, 54, 55, 57, 61, 62, 65, 69, 74, 77, 80, 82, 85, 90, 90, 97, 97, 109, 110, 113, 113, 117, 118, 124, 124, 128, 129, 134, 134, 182, 185, 186, 188, 192, 193, 195, 195, 197, 197, 212, 212, 215, 215, 217, 217, 236, 236, 250, 250, 262, 262, 266, 267]}, "(0, ζ, 0)": {"ζ = 0": [0, 0, 0, 34, 34, 37, 40, 49, 53, 55, 56, 61, 63, 67, 67, 72, 75, 75, 75, 78, 82, 84, 87, 95, 97, 108, 109, 120, 123, 123, 123, 129, 132, 135, 146, 151, 167, 168, 176, 177, 180, 180, 182, 184, 197, 201, 203, 211, 213, 214, 223, 234, 236, 237, 240, 242, 258, 275, 277, 296], "ζ = 1/4*": [20, 20, 28, 35, 38, 42, 45, 52, 54, 56, 58, 62, 64, 68, 69, 71, 72, 74, 79, 81, 85, 87, 92, 96, 96, 106, 110, 113, 122, 124, 126, 126, 133, 134, 137, 148, 167, 168, 176, 176, 185, 185, 186, 193, 195, 204, 206, 211, 212, 219, 222, 228, 236, 238, 243, 245, 261, 272, 273, 281], "ζ = 1/2": [30, 32, 35, 39, 39, 46, 50, 53, 54, 59, 61, 62, 64, 67, 68, 74, 76, 77, 82, 86, 87, 89, 98, 99, 104, 104, 112, 113, 115, 116, 126, 127, 129, 129, 140, 140, 168, 168, 176, 176, 190, 190, 190, 192, 206, 208, 210, 212, 212, 212, 219, 220, 236, 237, 251, 252, 264, 264, 267, 268]}, "(0, 0, ζ)": {"ζ = 0": [0, 0, 0, 34, 34, 37, 41, 49, 53, 56, 56, 63, 63, 67, 69, 71, 75, 75, 75, 78, 83, 84, 87, 95, 97, 109, 109, 116, 123, 123, 123, 129, 132, 135, 146, 151, 168, 168, 176, 177, 180, 181, 182, 184, 197, 199, 203, 203, 211, 213, 214, 234, 237, 239, 240, 258, 260, 275, 277, 331], "ζ = 1/4*": [8, 9, 16, 28, 32, 39, 43, 48, 53, 54, 56, 63, 63, 64, 71, 72, 74, 75, 76, 81, 83, 84, 87, 94, 97, 108, 109, 116, 123, 123, 123, 129, 132, 135, 146, 151, 168, 168, 176, 177, 180, 181, 182, 184, 197, 199, 202, 204, 211, 213, 214, 234, 237, 238, 240, 258, 260, 275, 277, 331], "ζ = 1/2": [13, 15, 24, 27, 27, 39, 40, 47, 51, 55, 57, 62, 62, 64, 71, 74, 74, 75, 75, 82, 83, 85, 86, 93, 98, 108, 109, 116, 123, 123, 123, 129, 132, 134, 146, 151, 168, 168, 176, 177, 180, 181, 182, 184, 197, 199, 202, 204, 212, 213, 214, 234, 237, 238, 240, 258, 260, 275, 277, 331]}}, "density_of_states": {"bin_width_cm-1": 20, "percent_of_modes": [1, 5, 12, 12, 10, 8, 10, 1, 3, 10, 11, 6, 5, 5, 0, 0, 0]}, "mean_frequency_cm-1": 137, "mean_frequency_by_element_cm-1": {"Ba": 99, "Sb": 117, "Se": 123, "F": 220}, "debye_temperature_of_the_mean_frequency_K": 262, "widest_gap_cm-1": 16, "branch_groups": [{"branches": 36, "range_cm-1": [0, 151], "kinetic_energy_percent": {"Se": 46, "Ba": 32, "Sb": 21}}, {"branches": 24, "range_cm-1": [167, 331], "kinetic_energy_percent": {"F": 48, "Se": 31, "Sb": 19}}], "zero_point_energy_meV_per_atom": 25.4, "vibrational_free_energy_meV_per_atom": {"50 K": 24, "100 K": 18, "200 K": -7, "298 K": -44, "600 K": -199, "1000 K": -465}, "vibrational_entropy_J_per_K_mol_atoms": {"50 K": 6.8, "100 K": 16.7, "200 K": 30.9, "298 K": 40.2, "600 K": 57.3, "1000 K": 69.9}, "isochoric_heat_capacity_J_per_K_mol_atoms": {"50 K": 10.4, "100 K": 17.9, "200 K": 22.6, "298 K": 23.8, "600 K": 24.7, "1000 K": 24.8}, "isochoric_specific_heat_at_298_K_J_per_g_K": 0.273, "mean_on_site_force_constant_N_per_m": {"Ba": 94, "Sb": 137, "Se": 91, "F": 56}, "rms_displacement_along_one_axis_at_298_K_Å": {"Ba": 0.109, "Sb": 0.132, "Se": 0.137, "F": 0.123}, "rms_displacement_along_one_axis_at_0_K_Å": {"Ba": 0.039, "Sb": 0.043, "Se": 0.05, "F": 0.067}, "rms_displacement_by_axis_at_298_K_Å": {"Ba": {"a": 0.096, "b": 0.098, "c": 0.128}, "Sb": {"a": 0.128, "b": 0.135, "c": 0.132}, "Se": {"a": 0.122, "b": 0.13, "c": 0.155}, "F": {"a": 0.116, "b": 0.117, "c": 0.133}}}, "ground_state": {"method": "r²SCAN+rVV10", "program": "dft", "energy_above_hull_meV_per_atom": 0, "magnetic_order": "none"}, "notes_on_the_results": {"notes": ["The zone's boundary is listed only where a wave doubles the cell. The softest mode there has 41% of its kinetic energy on Ba, 34% on Se and 19% on Sb.", "The displacements are rough, since they rest on long waves that slide layers, chains or molecules past one another."]}, "run_times": {"this_property": ["r²SCAN+rVV10 single point, 271 runs: from 14 s (20 atoms, 64 k-points) to 2.1 min (40 atoms, 32 k-points) on 16 vCPUs, summing to 3.6 h.", "r²SCAN DFPT permittivity and Born charges with their ground state (20 atoms, 32 k-points, further k-points of its own for the field's response): 4.5 min on 16 vCPUs (AMD EPYC).", "phonopy, phonon spectrum and thermal properties from given force constants (20 atoms): 6 s on 4 vCPUs (AMD EPYC).", "phonopy, phonon density of states from given force constants (20 atoms): 3 s on 4 vCPUs (AMD EPYC).", "phonopy, phonon dispersion from given force constants (20 atoms): 1 s on 4 vCPUs (AMD EPYC).", "Together these used 59 vCPU-hours."]}}